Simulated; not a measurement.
{"formula": "Ti2IrTe6", "space_group": "C2/m", "property": "orbital make-up of the electronic states", "method": {"name": "r²SCAN+rVV10, with Löwdin's projections of the states", "program": "our DFT code", "known_error": "In our tests on 61 crystals, our DFT code and VASP agreed within 0.05 eV on a centre and 1 point on a share nine times in ten, but another choice of orbitals often changes a share by 10 to 60% of itself, and typically moves a centre by 0.1 eV, or by 0.3 for an early metal's d and 0.7 for a metal's p."}, "notes": ["Our DFT code projects the states on free atoms' orbitals, made orthogonal by Löwdin's method, and our own script averages over energy, so counts and shares are approximate.", "A shell's centre is the mean energy of the middle 80% of its filled states, over all its element's atoms, and its marks are the means around their 10% and 90% points. Its count includes its share of the bonds, so a formally empty shell has one too.", "Energies are from the Fermi level, and states are counted down to −12 eV, or −17 for Ti 3d, Te 5s and Te 5p. A shell may have gaps between its marks, so its centre is a mean and needn't be a level. Weight in a distant band can pull a mark far out, and the centre too.", "Densities of states are of both spins, and are converged to about 5%, except beside narrow peaks and in dips. Those at the Fermi level are averaged over about 0.1 eV, so beside a steep edge they take in its tail.", "The rest of the states lies in shells that aren't named, such as most elements' outer s, or in no orbital, as between the atoms. Most metals' empty p shells aren't projected on, so their neighbours' counts and shares take in part of that weight.", "These states are calculated without spin–orbit coupling, which would split Ir 5d and Te 5p."], "values": {"filled_shells": {"Ti 3d": {"electrons_per_atom": 2.8, "centre_eV": -2.39, "lower_mark_eV": -6.0, "upper_mark_eV": -0.9}, "Ir 5d": {"electrons_per_atom": 8.1, "centre_eV": -3.2, "lower_mark_eV": -5.3, "upper_mark_eV": -1.2}, "Te 5s": {"electrons_per_atom": 1.9, "centre_eV": -11.46, "lower_mark_eV": -12.5, "upper_mark_eV": -7.8}, "Te 5p": {"electrons_per_atom": 4.3, "centre_eV": -3.07, "lower_mark_eV": -5.3, "upper_mark_eV": -1.1}}, "states_at_the_fermi_level_per_eV_per_atom": 0.26, "mean_states_per_eV_per_atom_in_ranges_from_the_fermi_level": {"−1.5 to 0 eV": 0.52, "−0.3 to 0 eV": 0.17, "0 to 0.3 eV": 0.35, "0 to 1.5 eV": 0.94}, "shares_at_the_fermi_level_percent": {"Te 5p": 52, "Ti 3d": 37, "Ir 5d": 7, "Te 5s": 1, "the rest": 3}, "states_at_the_fermi_level_per_eV_per_atom_of_its_element": {"Ti 3d": 0.43, "Ir 5d": 0.17, "Te 5s": 0.004, "Te 5p": 0.2}}, "structure": {"cell": {"a": 17.195, "b": 3.797, "c": 8.069, "beta": 112.13}, "sites": [["Ti", "4i", 0.3446, 0, 0.6905], ["Ir", "2a", 0, 0, 0], ["Te", "4i", 0.1685, 0, 0.0784], ["Te", "4i", 0.1652, 0, 0.5678], ["Te", "4i", 0.4913, 0, 0.229]], "relaxed_in": "r²SCAN+rVV10", "starting_structure": "a calculated one from the Alexandria database"}, "ground_state": {"method": "r²SCAN+rVV10", "program": "our DFT code", "energy_above_hull_meV_per_atom": 45, "magnetic_order": "none"}, "notes_on_the_results": {"notes": ["Within 1.5 eV of the Fermi level the density of states, per eV and atom and averaged over about 0.1 eV, is highest (1.78) at +1.40 eV. Within 1.5 eV of the Fermi level it is lowest (0.16) at −0.20 eV."]}, "run_times": {"this_property": ["Our DFT code, r²SCAN+rVV10 single point with density of states (9 atoms, 500 k-points, 2,916-point k-mesh for the density of states): 78 s on 16 vCPUs (AMD EPYC)."]}}